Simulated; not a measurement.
{"formula": "C4H3KO4", "space_group": "Pbcm", "property": "effective masses", "method": {"name": "r²SCAN+rVV10 without spin–orbit coupling or phonons, as the bare bands' conductivity masses, averaged over each edge's carriers at 300 K", "program": "The DFT code and BoltzTraP2 26.3.1"}, "notes": ["A carrier's mass is the harmonic mean over directions.", "The distance to the next band is the least at one k-point, among the states within 0.1 eV of the edge.", "Coordinates of k are in the reciprocal axes of the conventional cell.", "The remaining notes are on the crystal's structure and ground state.", "The gap in r²SCAN+rVV10 is typically 20 to 30% too narrow, by our tests."], "caution": "Some of these results are doubtful; see the notes after them.", "structure": {"cell": {"a": 4.429, "b": 7.643, "c": 15.886}, "sites": [["K", "4c", 0.2408, 0.25, 0], ["H", "4d", 0.0002, 0.7077, 0.25], ["H", "8e", 0.4145, 0.5697, 0.6765], ["C", "8e", 0.2177, 0.6027, 0.1474], ["C", "8e", 0.4155, 0.5088, 0.2079], ["O", "8e", 0.0079, 0.7058, 0.1746], ["O", "8e", 0.2643, 0.5802, 0.0711]], "relaxed_in": "r²SCAN+rVV10", "starting_structure": "a measured one from the Crystallography Open Database"}, "values": {"electron_mass_mₑ": 6.6, "electron_masses_by_direction_mₑ": {"along a": 4.3, "along b": 5.6, "along c": 23}, "electron_density_of_states_mass_mₑ": 7.7, "effective_density_of_conduction_states_at_300_K_per_cm3": 5.4e+20, "conduction_bottom_at": "Γ", "distance_to_the_next_conduction_band_eV": 0.0, "hole_mass_mₑ": 8.4, "hole_masses_by_direction_mₑ": {"along c": 3.7, "along b": 18, "along a": 36}, "hole_density_of_states_mass_mₑ": 8.7, "effective_density_of_valence_states_at_300_K_per_cm3": 6.5e+20, "valence_top_at": "zone-boundary point k = (0.5, 0, 0)", "distance_to_the_next_valence_band_eV": 0.0}, "ground_state": {"method": "r²SCAN+rVV10", "program": "dft", "energy_above_hull_meV_per_atom": 183, "magnetic_order": "none"}, "notes_on_the_results": {"on_the_method": {"known_error": "We have no test on bands as narrow as its electrons' and holes', whose masses depend strongly on the functional, and whose real carriers often hop as small polarons."}}, "run_times": {"this_property": ["r²SCAN+rVV10 single point with band energies, 7 runs (48 atoms, 16 k-points): from 10 s (bands at 2 k-points) to 59 s (bands at 320 k-points) on 16 vCPUs (AMD EPYC), summing to 3.5 min.", "BoltzTraP2, band interpolation and Boltzmann transport (48 atoms, 16 bands, 409 irreducible k-points): 12 s on 4 vCPUs (AMD EPYC).", "Together these used 57 vCPU-minutes."]}}